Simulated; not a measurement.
{"material": "Pnnm NiSb₂(101) on P2₁3 CoSi(100)", "family": "joints between two conductors", "design": {"substrate": "CoSi", "film": "NiSb2", "fit": 1}, "method": "One abrupt interface between two stoichiometric slabs in vacuum, at 0 K, with the film strained to the substrate. Indices are on the axes of each space group's standard setting. Each crystal was relaxed beforehand in r²SCAN+rVV10 in VASP. The learned potential PET-MAD ranked its faces and endings, and with D3 chose the arrangement, and but for magnetic metals and some other magnets set the film's thinning and inner displacements and each slab's far face, which DFT holds as they are. r²SCAN+rVV10 in our DFT code (PAW, 480 eV, dipole correction) relaxed up to 6 Å on each side of the interface, and the same atoms of each slab alone, for up to three pairs of endings. The values are those of the pair with the highest work of separation less the cost of its two cuts, which is the potential's less what the bare slabs gain in DFT.", "check_against_measurements": {"summary": "The works were compared with published values for 30 pairs. The 6 pairs of solid elements, whose values rest on estimated surface energies, were 0.27 J/m² off (root mean square), but the 24 of a metal on a carbide, nitride or boride, mostly measured as liquid drops and then raised by 28% (the median by which the solid metals' calculated surface energies exceed their liquids' measured surface tensions), were 1.3 J/m² too high on average, and their differences hardly beat predicting none (1.15 against 1.26 J/m²). The work functions of 41 faces, nearly all of elements, were 0.31 eV off, and 0.11 eV too low on average. Works between other compounds, and the distance, are unchecked. About a fifth of the library was added after this comparison: most of its magnets, ordered alloys and semimetals, every crystal of over 24 atoms, and those with Pr, Nd or a noble gas.", "properties": {"work of separation": {"bar": "missed, with an error in a change of 1.18 J/m², against a bar of 0.45 and 1.44 for predicting no change", "least_change_taken_as_resolved": "1.45 J/m²"}, "contact potential": {"bar": "missed, with an error in a change of 0.41 eV, against a bar of 0.30 and 0.82 for predicting no change", "least_change_taken_as_resolved": "0.45 eV"}}}, "warnings": ["Nothing tests how far the two crystals would react in time, or whether this interface could be grown. Other faces, endings or oxygen contents can give very different values."], "substrate": {"formula": "CoSi", "space_group": "P2_13", "lattice_lengths_A": [4.376, 4.376, 4.376], "face": "(100)", "cells_in_the_ending": 1, "outer_planes_before_relaxing": "CoSi, CoSi at 0.9 Å, CoSi at 2.2 Å", "on_the_relaxed_bare_face": "each element's outermost atom lies at a depth of 0.0 Å for Si and 0.0 Å for Co", "bare_work_function_eV": 4.6}, "film": {"formula": "NiSb2", "space_group": "Pnnm", "lattice_lengths_A": [5.172, 6.294, 3.848], "face": "(101)", "cells_in_the_ending": 1, "outer_planes_before_relaxing": "Sb₂, Ni₂ at 0.7 Å, Sb₂ at 1.4 Å", "on_the_relaxed_bare_face": "each element's outermost atom lies at a depth of 0.0 Å for Sb and 0.8 Å for Ni", "note": "The lattice lengths are the unstrained crystal's, and the bare levels the strained film's.", "bare_work_function_eV": 4.72}, "fit": "1 cell of NiSb₂(101) on 2 of CoSi(100), with [010] along [011], in 38.3 Å² and 72 atoms; the film is strained by −1.7% and −4.0% in the plane and +2.3% along its normal", "values": {"work_of_separation_J_per_m2": 2.06, "shortest_distance_across_A": 2.38, "contact_potential_eV": 0.11}, "standard_errors": {}, "definitions": {"work_of_separation_J_per_m2": "The energy to part the interface into two relaxed slabs, with the film still strained.", "shortest_distance_across_A": "The shortest distance between an atom of the substrate and one of the film.", "contact_potential_eV": "The film's work function less the substrate's, on the bare faces that join."}, "search": ["the learned potential PET-MAD, with D3's dispersion, relaxed 32 placings, and has a work of separation of 2.25 J/m² for this one", "CoSi ends, before relaxing and in one cell of its face, in CoSi, CoSi at 0.9 Å, CoSi at 2.2 Å", "NiSb₂ ends, before relaxing and in one cell of its face, in Sb₂, Ni₂ at 0.7 Å, Sb₂ at 1.4 Å"], "other_endings": [], "bonding": "shortest distance across 2.38 Å (Sb–Co, the film's atom first); contacts within 1.17 times their covalent radii and 0.7 Å of both atoms' shortest: Sb–Co 5.2 per nm² at 2.38–2.45 Å, Ni–Si 5.2 per nm² at 2.46–2.56 Å, Ni–Co 5.2 per nm² at 2.79–2.81 Å, Sb–Si 5.2 per nm² at 2.80–2.82 Å", "structure": {"cell_A": [[4.376, 4.376, 0.0], [-4.376, 4.376, 0.0], [0.0, 0.0, 38.4]], "symbols": "Co Si Si Co Co Si Si Co Co Si Si Co Co Si Si Co Co Si Si Co Co Si Si Co Co Si Si Co Co Si Si Co Co Si Si Co Co Si Si Co Co Si Si Co Co Si Si Co Sb Sb Ni Ni Sb Sb Sb Sb Ni Ni Sb Sb Sb Sb Ni Ni Sb Sb Sb Sb Ni Ni Sb Sb", "substrate_atoms": 48, "positions_from_the_learned_potential_A": [[0.47, 1.76, 7.1], [-1.71, 6.94, 7.04], [0.42, 3.94, 7.68], [-1.73, 4.79, 7.91], [1.74, 2.65, 9.19], [-0.41, 6.15, 9.18], [-2.61, 4.78, 9.99], [-0.46, 8.28, 10.07], [0.46, 1.72, 11.32], [-1.78, 6.97, 11.36], [0.41, 3.97, 12.18], [-1.73, 4.83, 12.22], [1.73, 2.64, 13.5], [-0.41, 6.15, 13.55], [-2.59, 4.78, 14.36], [-0.46, 8.28, 14.41], [0.46, 1.71, 15.65], [2.6, 2.6, 15.74], [0.4, 3.96, 16.55], [-1.75, 4.84, 16.58], [1.7, 2.63, 17.81], [-0.39, 6.14, 17.91], [-2.69, 4.74, 18.84], [3.87, 3.9, 18.69], [0.47, 6.13, 7.1], [-1.71, 2.56, 7.04], [0.42, 8.32, 7.68], [2.64, 4.79, 7.91], [-2.64, 2.65, 9.19], [-0.41, 1.77, 9.18], [1.77, 4.78, 9.99], [-0.46, 3.9, 10.07], [0.46, 6.1, 11.32], [-1.78, 2.59, 11.36], [0.41, 8.34, 12.18], [2.64, 4.83, 12.22], [1.73, 7.02, 13.5], [-0.41, 1.78, 13.55], [1.79, 4.78, 14.36], [-0.46, 3.91, 14.4], [0.47, 6.09, 15.64], [-1.76, 2.6, 15.73], [-3.97, 3.97, 16.55], [2.65, 4.84, 16.56], [1.74, 7.01, 17.79], [-0.4, 1.75, 18.03], [1.78, 4.86, 18.75], [-0.5, 3.94, 18.65], [1.67, 6.96, 31.36], [0.33, 1.24, 31.36], [-1.91, 4.74, 30.43], [2.54, 4.82, 30.43], [-0.83, 6.94, 29.97], [0.34, 3.74, 29.97], [3.07, 5.46, 28.14], [-2.55, 4.22, 28.14], [-0.34, 3.26, 27.47], [-0.35, 7.62, 27.47], [0.62, 5.43, 26.72], [1.86, 2.29, 26.72], [0.24, 8.28, 25.07], [-0.99, 2.68, 25.06], [1.21, 1.7, 24.3], [1.21, 6.09, 24.3], [2.18, 3.89, 23.59], [-0.97, 5.11, 23.57], [1.79, 6.77, 21.9], [0.49, 1.0, 21.94], [-1.7, 4.6, 21.05], [2.67, 4.59, 21.07], [-0.7, 6.8, 20.64], [0.47, 3.52, 20.8]], "relaxed_positions_A": [[0.47, 1.76, 7.1], [-1.71, 6.94, 7.04], [0.42, 3.94, 7.68], [-1.73, 4.79, 7.91], [1.74, 2.65, 9.19], [-0.41, 6.15, 9.18], [-2.61, 4.78, 9.99], [-0.46, 8.28, 10.07], [0.46, 1.72, 11.32], [-1.78, 6.97, 11.36], [0.41, 3.97, 12.18], [-1.73, 4.83, 12.22], [1.73, 2.64, 13.5], [-0.41, 6.15, 13.55], [-2.59, 4.78, 14.37], [-0.45, 8.29, 14.41], [0.46, 1.72, 15.69], [2.6, 2.6, 15.74], [0.4, 3.97, 16.55], [-1.76, 4.84, 16.62], [1.7, 2.65, 17.85], [-0.39, 6.15, 17.93], [-2.7, 4.76, 18.85], [3.85, 3.92, 18.72], [0.47, 6.13, 7.1], [-1.71, 2.56, 7.04], [0.42, 8.32, 7.68], [2.64, 4.79, 7.91], [-2.64, 2.65, 9.19], [-0.41, 1.77, 9.18], [1.77, 4.78, 9.99], [-0.46, 3.9, 10.07], [0.46, 6.1, 11.32], [-1.78, 2.59, 11.36], [0.41, 8.34, 12.18], [2.64, 4.83, 12.22], [1.73, 7.02, 13.5], [-0.41, 1.78, 13.55], [1.78, 4.78, 14.36], [-0.45, 3.92, 14.41], [0.46, 6.1, 15.68], [-1.76, 2.6, 15.74], [-3.97, 3.97, 16.57], [2.65, 4.83, 16.59], [1.74, 7.02, 17.83], [-0.4, 1.76, 18.05], [1.76, 4.87, 18.76], [-0.51, 3.96, 18.68], [1.64, 6.95, 31.4], [0.31, 1.24, 31.4], [-1.93, 4.74, 30.47], [2.52, 4.81, 30.47], [-0.85, 6.94, 30.01], [0.32, 3.74, 30.01], [3.05, 5.46, 28.18], [-2.57, 4.21, 28.17], [-0.36, 3.26, 27.51], [-0.38, 7.62, 27.5], [0.6, 5.43, 26.75], [1.83, 2.29, 26.75], [0.22, 8.28, 25.12], [-1.02, 2.69, 25.09], [1.17, 1.69, 24.34], [1.19, 6.09, 24.34], [2.16, 3.88, 23.65], [-0.99, 5.11, 23.61], [1.74, 6.77, 21.92], [0.46, 1.0, 21.97], [-1.73, 4.61, 21.11], [2.62, 4.58, 21.15], [-0.75, 6.81, 20.65], [0.43, 3.52, 20.82]], "largest_force_eV_per_A": 0.012}, "run_times": ["structure search with the learned potential PET-MAD and D3 (72 atoms): 134 s on 16 vCPUs (AMD EPYC).", "r²SCAN+rVV10 relaxation of a slab in our DFT code, 3 runs (24 to 72 atoms): 73 to 284 s each on 16 vCPUs (Intel Xeon).", "r²SCAN+rVV10 single point of a slab in our DFT code, 3 runs (24 to 72 atoms): 51 to 338 s each on 16 vCPUs (AMD EPYC, Intel Xeon)."]}